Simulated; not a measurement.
{"property": "binding energies and charge levels of a defect pair", "host": "In₀.₅Ga₀.₅As, with In and Ga in alternate (001) planes (the real alloy is mostly random)", "formula": "InGaAs2", "space_group": "P-4m2", "defect": "Sn on a site of In next to Sn on a site of In", "symbol": "Sn_In–Sn_In", "method": "The defects' values and the gaps are calculated by DFT, and not measured. The main ones are the hybrid HSE06's, with r²SCAN's beside them where those were obtained. The program is the DFT code, a plane-wave PAW code, at 420 eV, with one mean-value k-point in each supercell. In every functional the cell is held at r²SCAN's lattice, and the host's sites and the distances between them are r²SCAN's. At each charge r²SCAN relaxed many starts in the small cell (sites, bonds made or broken, spins and random moves), and the best of those in the main cell. HSE06 then relaxed the best few at the charges that might be stable, with further starts where a carrier might settle on one atom. In the main cell the lowest states' energies add r²SCAN's change from that k-point to a 2×2×2 mesh. Charged cells have Kumagai and Oba's correction (Phys. Rev. B 89, 195205), by our own code, with the static permittivity. Band edges are the perfect crystal's in the same functional, a hybrid's from a coarse mesh plus r²SCAN's change to a fine one, and they aren't shifted to the measured gap. As a check of the size, r²SCAN's lowest structures were relaxed again in the large cell. There is no spin–orbit coupling, dispersion term or vibrational energy. Each run's spin is collinear and fixed. Open shells with no net spin were tried only on dangling bonds in a covalent crystal, or where some moments had turned over by themselves. Holes on separate anions were mostly tried only with parallel spins, so their net spin is undecided.", "known_error": "Against 60 measured levels of pairs, most of them in Si and none a deep one in an oxide, this method's HSE06 missed by 0.09 eV on average and by at most 0.42, so close levels or spins may be in the wrong order, and 14 of the 60 came out metastable or at or beyond a band's edge. Against 18 measured binding energies HSE06 missed by 0.21 eV on average and by at most 0.74, nearly always binding too strongly. Other functionals' values weren't checked against measurements. Levels in wide-gap oxides and nitrides are probably less sure, since they move with the share of exact exchange. The large cell moved about 95% of r²SCAN's levels and bindings by 0.09 eV or less, though it tends to move a layered host's further. Searching 61 defects again, with three times the random moves, found a lower state in HSE06 for 5 of them, by 0.2 to 0.5 eV, and at 7 of 183 stable charges.", "definitions": "The two parts are nearest neighbours of their kinds of site, and an interstitial lies beside its partner or on an atom beside it. A binding energy is the separate parts' energy less the pair's, so it's positive where they attract. At a fixed charge the parts share it in the cheapest way that their counted states allow, which may leave a hole (h⁺) or an electron (e⁻) to the crystal. At a given Fermi level each has its own stable charge, and electrons come and go at that level. A neutral defect is the lowest of its neutral state and its charged ones with their carriers given to the crystal, at the band's edge or self-trapped. Each charge has the lowest sites, shape and spin that were found for it, so a level may join states on unlike sites. Levels are thermodynamic. Stable charges, structures and unlabelled values are HSE06's. A level at or just beyond an edge is of a localised state, and may lie inside the real gap, above all where HSE06's is too narrow. Another functional's values are for the same charges, from its own valence band, and may lie outside its own gap. They're left out where no such state was obtained in it, or its lowest isn't counted. A state isn't counted if a carrier has over 30% of its weight spread on the far half of the atoms, so shallow, hydrogen-like levels are missing, and such a donor or acceptor shows as charged across the gap. Nor is one in which the host breaks down at an extreme charge, by joining its anions with more holes than the parts bring or by further atoms leaving their sites, though most that have a milder charge's shape do count, as do most pairs with v_O at +2. Such states weren't searched in full. A state's energy is its cell's less the perfect cell's, with its electrons exchanged at the valence band's top and no reservoir for its atoms. Its nearest atoms are in Å from its middle. An atom's moment is the spin in its share of the cell, which can be a neighbour's dangling bond's. A small v is a vacancy.", "notes_with_values_in_HSE06_unless_they_name_another_method": ["Some of these results are doubtful; see the notes after them."], "band_gap_eV": {"HSE06": 0.63, "r2SCAN": 0.29}, "binding_energies": {"at_fixed_charge": [{"reaction": "Sn_In(+1) + Sn_In(+1) → Sn_In–Sn_In(+2)", "binding_eV": {"HSE06": -0.26, "r2SCAN": -0.25, "r2SCAN_in_the_large_cell": -0.25}}], "by_fermi_level_in_HSE06": [{"fermi_level": "the valence band's top", "reaction": "Sn_In(+1) + Sn_In(+1) → Sn_In–Sn_In(+2)", "binding_eV": {"HSE06": -0.26}}, {"fermi_level": "mid-gap", "reaction": "Sn_In(+1) + Sn_In(+1) → Sn_In–Sn_In(+2)", "binding_eV": {"HSE06": -0.26}}, {"fermi_level": "the conduction band's bottom", "reaction": "Sn_In(+1) + Sn_In(+1) → Sn_In–Sn_In(+2)", "binding_eV": {"HSE06": -0.26}}], "between_neutral_defects_in_HSE06": {"binding_eV": {"HSE06": -0.26}, "with_their_carriers_in_the_crystal": ["Sn_In–Sn_In(+2)", "Sn_In(+1)"]}, "further_apart_in_r2SCAN": {"charge": 2, "about": "Some pairings beyond nearest neighbours, on the nearest pair's kinds of site, each relaxed once at its spin, with no search. A negative energy means that it's bound more strongly.", "pairings": [{"sites_apart_Å": 5.87, "energy_above_the_nearest_pair_eV": {"r2SCAN": -0.07}}, {"sites_apart_Å": 5.92, "energy_above_the_nearest_pair_eV": {"r2SCAN": -0.07}}]}}, "stable_charges_in_HSE06": [2], "charge_transition_levels": [], "parts_alone": {"Sn_In": {"stable_charges_in_HSE06": [1], "charge_transition_levels": []}}, "states": [{"method": "HSE06, with r²SCAN's change to the finer mesh in its energy", "charge": 2, "stable_for_fermi_levels_eV": [0.0, 0.63], "net_spin_μB": 0, "structure": "One Sn lies on a 4-fold site of In, with 4 As at 2.61 to 2.64 Å. One Sn lies on a 4-fold site of In, with 4 As at 2.61 to 2.64 Å. Those two atoms are 4.19 Å apart.", "energy_eV": {"HSE06": -853.074}, "of_which_Kumagai_Oba_correction_eV": 0.353, "nearest_atoms": ["Sn -2.09 0.00 0.00", "Sn 2.09 0.00 0.00", "As -2.09 -2.09 1.56", "As 2.09 -2.09 1.56", "As -2.09 2.09 1.56", "As 2.09 2.09 1.56", "As 4.15 -0.01 -1.61", "As -4.15 -0.01 -1.61", "As 0.00 -0.01 -1.61"]}], "search": {"charges_tried": [0, 1, 2, 3, 4], "r2SCAN_relaxations_in_the_small_cell": 173, "r2SCAN_relaxations_in_the_main_cell": 10, "HSE06_relaxations": 1}, "host_crystal": {"lattice": "relaxed in r²SCAN", "primitive_cell_Å": ["4.1527 0.0000 0.0000", "0.0000 4.1527 0.0000", "0.0000 0.0000 5.9236"], "atoms_Å": ["In 0.0000 0.0000 0.0000", "Ga 2.0764 2.0764 2.9618", "As 0.0000 2.0764 1.5987", "As 2.0764 0.0000 4.3249"], "static_permittivity_in_r2SCAN_xx_yy_zz": [13.7, 13.7, 13.3], "supercells": {"small": {"atoms": 64, "nearest_image_Å": 11.7}, "main": {"atoms": 216, "nearest_image_Å": 17.6, "matrix": [[3, -3, 0], [3, 3, 0], [0, 0, 3]], "k_point": [0.23, -0.23, -0.25]}, "large": {"atoms": 408, "nearest_image_Å": 24.2}}}, "notes_on_the_results": {"notes_with_values_in_HSE06_unless_they_name_another_method": ["Sn_In–Sn_In(+2) is metastable: in r²SCAN the same atoms are 0.10 eV lower as another defect, which isn't counted and wasn't itself searched. There: One Sn lies on a 4-fold site of Ga, with 4 As at 2.62 to 2.65 Å. One Sn lies on a 4-fold site of In, with 4 As at 2.62 to 2.64 Å. One Ga lies on a 4-fold site of In, with 4 As at 2.46 to 2.50 Å."]}, "run_times": ["search of many r²SCAN relaxations, four at a time, in the small cell, 7 runs (64 atoms): 872 to 1,915 s each on 16 vCPUs (AMD EPYC).", "r²SCAN relaxation, in the main cell, 13 runs: 6 to 21 s each on one H100.", "HSE06 band edges, in the primitive cell (4 atoms): 13 s on 32 vCPUs (AMD EPYC).", "r²SCAN band edges, in the primitive cell, 2 runs (4 atoms): 5 to 14 s each on 32 vCPUs (AMD EPYC).", "HSE06 relaxation, in the main cell, 2 runs: 19 to 20 s each on one H100.", "r²SCAN single point, in the main cell on 2×2×2 k-points, 7 runs: 11 to 13 s each on one H100.", "r²SCAN single point, in the main cell: 5 s on one H100.", "r²SCAN relaxation, in the large cell, 2 runs: 15 to 17 s each on one H100."]}